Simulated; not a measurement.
{"formula": "C6H4Cl3CsN2O3", "space_group": "P2_1/m", "property": "spin–orbit splittings at the band edges", "method": {"name": "r²SCAN with spin–orbit coupling", "program": "dft", "known_error": "In our tests on 11 semiconductors with no atom heavier than tellurium, r²SCAN's split-off energies were typically 5% under the measured ones (in Carrier and Wei, arXiv:cond-mat/0403409), while its gaps are usually too narrow, and its spin splittings have had only one test against measurement (Sakano et al., arXiv:1205.3005)."}, "notes": ["The bands, and so the gap, were made self-consistent with spin–orbit coupling, with no atom moved.", "The crystal has an inversion, which with time reversal keeps every level twofold, so no band's spins are split.", "Coordinates of k are in the reciprocal axes of the conventional cell.", "The remaining notes are on the crystal's structure and ground state.", "The gap in r²SCAN+rVV10 is typically 20 to 30% too narrow, by our tests."], "values": {"r²SCAN_gap_without_the_coupling_eV": 3.68, "r²SCAN_gap_with_the_coupling_eV": 3.68, "valence_top_at": "zone-boundary point k = (0.5, 0, 0)", "conduction_bottom_at": "zone-boundary point k = (0.5, 0, −0.5)", "valence_spin_splitting_meV": 0, "valence_spin_splitting_coefficient_α_eV_Å": 0, "conduction_spin_splitting_meV": 0, "conduction_spin_splitting_coefficient_α_eV_Å": 0}, "structure": {"cell": {"a": 7.035, "b": 6.582, "c": 11.632, "beta": 102.79}, "sites": [["Cs", "2e", 0.2187, 0.25, 0.1242], ["C", "2e", 0.1309, 0.25, 0.8295], ["C", "2e", 0.2061, 0.25, 0.5296], ["C", "2e", 0.2324, 0.25, 0.7279], ["C", "2e", 0.4066, 0.25, 0.5409], ["C", "2e", 0.4327, 0.25, 0.7486], ["C", "2e", 0.5293, 0.25, 0.6549], ["O", "2e", 0.6716, 0.25, 0.1727], ["O", "4f", 0.0914, 0.0799, 0.8674], ["N", "2e", 0.1189, 0.25, 0.6193], ["N", "2e", 0.7237, 0.25, 0.6745], ["H", "2e", 0.801, 0.25, 0.6107], ["H", "2e", 0.8007, 0.25, 0.7585], ["H", "4f", 0.2481, 0.6326, 0.8364], ["Cl", "2e", 0.0499, 0.25, 0.3919], ["Cl", "2e", 0.5156, 0.25, 0.422], ["Cl", "2e", 0.5674, 0.25, 0.8937]], "relaxed_in": "r²SCAN+rVV10", "starting_structure": "a measured one from the Crystallography Open Database"}, "ground_state": {"method": "r²SCAN+rVV10", "program": "dft", "energy_above_hull_meV_per_atom": 229, "magnetic_order": "none"}, "notes_on_the_results": {"notes": ["Without the coupling, neither edge is a threefold level that lies clear of the other bands, so no split-off energy is given."]}, "run_times": {"this_property": ["r²SCAN single point (38 atoms, 24 k-points): 20 s on 4 vCPUs (AMD EPYC).", "r²SCAN single point (38 atoms, 90 k-points): 14 s on 16 vCPUs (AMD EPYC).", "r²SCAN single point with band energies, 2 runs (38 atoms, 24 k-points): 13 s (bands at 20 k-points) and 20 s (bands at 77 k-points) on 16 vCPUs (AMD EPYC).", "r²SCAN+SOC single point with band energies (38 atoms, 24 k-points, with a search for the band edges over many further k-points): 24 s on 16 vCPUs (AMD EPYC).", "Together these used 20 vCPU-minutes."]}}